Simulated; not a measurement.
{"formula": "Sc3RuGa2AlGe2", "space_group": "Amm2", "property": "orbital make-up of the electronic states", "method": {"name": "r²SCAN, with Löwdin's projections of the states", "program": "our DFT code", "known_error": "In our tests on 61 crystals, our DFT code and VASP agreed within 0.05 eV on a centre and 1 point on a share nine times in ten, but another choice of orbitals often changes a share by 10 to 60% of itself, and typically moves a centre by 0.1 eV, or by 0.3 for an early metal's d and 0.7 for a metal's p."}, "notes": ["Our DFT code projects the states on free atoms' orbitals, made orthogonal by Löwdin's method, and our own script averages over energy, so counts and shares are approximate.", "A shell's centre is the mean energy of the middle 80% of its filled states, over all its element's atoms, and its marks are the means around their 10% and 90% points. Its count includes its share of the bonds, so a formally empty shell has one too.", "Energies are from the Fermi level, and states are counted down to −12 eV, or −17 for Sc 3d, Ga 4s, Ga 4p, Al 3p, Ge 4s and Ge 4p. A shell may have gaps between its marks, so its centre is a mean and needn't be a level. Weight in a distant band can pull a mark far out, and the centre too.", "Densities of states are of both spins, and are converged to about 5%, except beside narrow peaks and in dips. Those at the Fermi level are averaged over about 0.1 eV, so beside a steep edge they take in its tail.", "The rest of the states lies in shells that aren't named, such as most elements' outer s, or in no orbital, as between the atoms. Most metals' empty p shells aren't projected on, so their neighbours' counts and shares take in part of that weight.", "The d shell of Sc is wide enough to take in part of the neighbours' states, so its weight in the filled states and at the Fermi level can be too high."], "values": {"filled_shells": {"Sc 3d": {"electrons_per_atom": 1.8, "centre_eV": -2.16, "lower_mark_eV": -6.2, "upper_mark_eV": -0.5}, "Ru 4d": {"electrons_per_atom": 7.6, "centre_eV": -2.11, "lower_mark_eV": -4.1, "upper_mark_eV": -0.9}, "Ga 4s": {"electrons_per_atom": 1.0, "centre_eV": -7.07, "lower_mark_eV": -10.4, "upper_mark_eV": -2.6}, "Ga 4p": {"electrons_per_atom": 2.3, "centre_eV": -3.64, "lower_mark_eV": -8.8, "upper_mark_eV": -0.8}, "Al 3p": {"electrons_per_atom": 2.2, "centre_eV": -3.75, "lower_mark_eV": -9.0, "upper_mark_eV": -0.7}, "Ge 4s": {"electrons_per_atom": 1.3, "centre_eV": -9.19, "lower_mark_eV": -10.8, "upper_mark_eV": -4.4}, "Ge 4p": {"electrons_per_atom": 3.2, "centre_eV": -3.2, "lower_mark_eV": -6.6, "upper_mark_eV": -1.2}}, "states_at_the_fermi_level_per_eV_per_atom": 0.24, "mean_states_per_eV_per_atom_in_ranges_from_the_fermi_level": {"−1.5 to 0 eV": 0.49, "−0.3 to 0 eV": 0.24, "0 to 0.3 eV": 0.22, "0 to 1.5 eV": 0.49}, "shares_at_the_fermi_level_percent": {"Sc 3d": 58, "Ga 4p": 10, "Ru 4d": 10, "Ge 4p": 8, "Al 3p": 4, "Ga 4s": 1, "the rest": 8}, "states_at_the_fermi_level_per_eV_per_atom_of_its_element": {"Sc 3d": 0.42, "Ru 4d": 0.21, "Ga 4s": 0.016, "Ga 4p": 0.11, "Al 3p": 0.095, "Ge 4s": 0.004, "Ge 4p": 0.087}}, "structure": {"cell": {"a": 4.079, "b": 11.568, "c": 6.619}, "sites": [["Sc", "2a", 0, 0, 0], ["Sc", "4d", 0, 0.2091, 0.3749], ["Ru", "2a", 0, 0, 0.5801], ["Ga", "4e", 0.5, 0.12, 0.6986], ["Al", "2b", 0.5, 0, 0.3518], ["Ge", "4e", 0.5, 0.1648, 0.0842]], "relaxed_in": "r²SCAN", "starting_structure": "a calculated one from the Open Quantum Materials Database"}, "ground_state": {"method": "r²SCAN", "program": "our DFT code", "energy_above_hull_meV_per_atom": 5, "magnetic_order": "none"}, "notes_on_the_results": {"notes": ["Within 1.5 eV of the Fermi level the density of states, per eV and atom and averaged over about 0.1 eV, is highest (0.87) at +1.20 eV. Within 1.5 eV of the Fermi level it is lowest (0.21) at +0.15 eV."]}, "run_times": {"this_property": ["Our DFT code, r²SCAN single point with density of states (9 atoms, 324 k-points, 2,304-point k-mesh for the density of states): 43 s on 16 vCPUs (AMD EPYC)."]}}